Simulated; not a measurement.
{"formula": "Zn4SiS6", "space_group": "Cc", "property": "electric field gradients and quadrupole couplings", "method": {"name": "r²SCAN", "program": "dft", "known_error": "In our tests on 74 crystals, 83 quadrupole couplings of various elements lay typically 10% from the measured ones, and within 25% four times in five, though small ones can be far off."}, "notes": ["The gradients are for atoms at rest. Vzz is the tensor's principal value of largest size. A coupling is the size of eQVzz/h, for the isotope's tabulated quadrupole moment Q (Stone, IAEA, INDC(NDS)-0833, 2021). A site's number counts its element's sites in the structure's order.", "The remaining notes are on the crystal's structure and ground state.", "The gap in r²SCAN is typically 20 to 30% too narrow, by our tests."], "caution": "Some of these results are doubtful; see the notes after them.", "values": {"sites": {"Zn1": {"Vzz_1e21_V_per_m2": 2.37, "asymmetry": 0.26, "Vzz_axis": "at 53° to its shortest bond (to S)", "isotope": "67Zn", "quadrupole_coupling_size_MHz": 7.0, "highest_NQR_line_MHz": 2.07}, "Zn2": {"Vzz_1e21_V_per_m2": 2.92, "asymmetry": 0.49, "Vzz_axis": "at 72° to its shortest bond (to S)", "isotope": "67Zn", "quadrupole_coupling_size_MHz": 8.6, "highest_NQR_line_MHz": 2.47}, "Zn3": {"Vzz_1e21_V_per_m2": 2.21, "asymmetry": 0.23, "Vzz_axis": "at 64° to its shortest bond (to S)", "isotope": "67Zn", "quadrupole_coupling_size_MHz": 6.53, "highest_NQR_line_MHz": 1.94}, "Zn4": {"Vzz_1e21_V_per_m2": -2.31, "asymmetry": 0.92, "Vzz_axis": "at 53° to its shortest bond (to S)", "isotope": "67Zn", "quadrupole_coupling_size_MHz": 6.82, "highest_NQR_line_MHz": 1.83}, "Si": {"Vzz_1e21_V_per_m2": 0.61, "asymmetry": 0.06}, "S1": {"Vzz_1e21_V_per_m2": -7.35, "asymmetry": 0.67, "isotope": "33S", "quadrupole_coupling_size_MHz": 12.3, "highest_NQR_line_MHz": 6.61}, "S2": {"Vzz_1e21_V_per_m2": -7.94, "asymmetry": 0.73, "isotope": "33S", "quadrupole_coupling_size_MHz": 13.3, "highest_NQR_line_MHz": 7.23}, "S3": {"Vzz_1e21_V_per_m2": -7.52, "asymmetry": 0.63, "isotope": "33S", "quadrupole_coupling_size_MHz": 12.6, "highest_NQR_line_MHz": 6.72}, "S4": {"Vzz_1e21_V_per_m2": 3.14, "asymmetry": 0.58, "isotope": "33S", "quadrupole_coupling_size_MHz": 5.27, "highest_NQR_line_MHz": 2.78}, "S5": {"Vzz_1e21_V_per_m2": -7.96, "asymmetry": 0.68, "isotope": "33S", "quadrupole_coupling_size_MHz": 13.4, "highest_NQR_line_MHz": 7.18}, "S6": {"Vzz_1e21_V_per_m2": 2.66, "asymmetry": 0.43, "isotope": "33S", "quadrupole_coupling_size_MHz": 4.47, "highest_NQR_line_MHz": 2.3}}}, "structure": {"cell": {"a": 11.678, "b": 6.756, "c": 11.667, "beta": 109.53}, "sites": [["Zn", "4a", 0, 0.0702, 0], ["Zn", "4a", 0.1411, 0.283, 0.3446], ["Zn", "4a", 0.3298, 0.3998, 0.6945], ["Zn", "4a", 0.3453, 0.1044, 0.0024], ["Si", "4a", 0.0763, 0.232, 0.7571], ["S", "4a", 0.1334, 0.487, 0.688], ["S", "4a", 0.1407, 0.0246, 0.1996], ["S", "4a", 0.1461, 0.252, 0.9468], ["S", "4a", 0.3281, 0.2462, 0.5088], ["S", "4a", 0.3863, 0.2581, 0.1949], ["S", "4a", 0.4537, 0.2734, 0.8856]], "relaxed_in": "r²SCAN", "starting_structure": "a guess, made by putting other elements into another crystal's structure, and relaxing or resizing it with learned potentials"}, "ground_state": {"method": "r²SCAN", "program": "dft", "energy_above_hull_meV_per_atom": 70, "magnetic_order": "none"}, "notes_on_the_results": {"notes": ["Where the asymmetry is near 1, Vzz's sign and axis say little."]}, "run_times": {"this_property": ["r²SCAN single point with electric field gradients (22 atoms, 98 k-points): 19 s on 16 vCPUs (AMD EPYC)."]}}